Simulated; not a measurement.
{"formula": "BeSnAsP", "space_group": "I2_12_12_1", "property": "point defect", "of": {"defect": "Cr on Sn's site"}, "method": {"name": "r²SCAN supercell at one k-point, searched from several starting structures in PBEsol, corrected for its size, and set against HSE06's band edges", "program": "VASP 6.6.1, with our DFT code for the band edges and the permittivity, and pydefect 0.10.1 for the correction", "known_error": "Twenty-nine levels of Ti to Cu, nearly all in tetrahedral semiconductors, were 0.2 eV from measured ones on average, but both in gaps of over 3.5 eV were 0.8 too high; formation energies were 0.5 eV off for Schottky and Frenkel pairs, nearly all in halides, and a like calculation of neutral oxygen vacancies was 0.8 eV off."}, "notes": ["Charges from +2 to −4 were calculated, in a supercell of 48 atoms whose images lie 10.3 Å apart. There, at one mean-value k-point, away from Γ, VASP relaxed 39 defect structures with PBEsol, and then, with r²SCAN, the best at each charge that the defect held. A relaxation stops, often at its first step in the second functional, once it is predicted to gain under 4 meV more in the first or 8 meV in the second, and that gain is counted. One that runs out of steps may have up to 50 meV left. The size correction (after Kumagai and Oba) uses a static permittivity of 12.4 to 12.6 by axis."], "caution": "Some of these results are doubtful; see the notes after them.", "values": {"host_band_gap_eV": 1.38, "stable_charges": [0, -1], "further_charges_may_be_stable": true, "transition_levels": [{"charges": "0/-1", "above_valence_band_eV": 0.67, "below_conduction_band_eV": 0.7}], "formation_energy_with_fermi_level_at_valence_band_top_eV": {"0": 1.39, "-1": 2.06, "-2": 3.46, "-3": 5.45}, "formation_energy_with_fermi_level_in_mid_gap_eV": 1.37, "growth_for_these_energies": {"favours_the_defect": "most", "chemical_potentials_from_elements_at_0_K_eV": {"Cr": -0.66, "Sn": 0.0}, "in_equilibrium_with": ["the phases into which the crystal would decompose, in its place", "elemental Sn", "solid BeP₂ from the Materials Project", "solid Be₃P₂ (structure by analogy)", "solid CrP from the Materials Project"]}, "unpaired_electrons": {"0": 2, "-1": 3}, "capture_of_a_carrier": {"charge_before": 0, "captures": "electron", "zero_phonon_line_eV": 0.7, "relaxation_energy_eV": 0.22, "mean_phonon_energy_meV": 36, "huang_rhys_factor": 6.0, "classical_barrier_to_nonradiative_capture_eV": 0.28, "emission_peak_if_radiative_eV": 0.49, "emission_width_at_300_K_eV": 0.27}}, "structure": {"cell": {"a": 5.509, "b": 5.508, "c": 11.087}, "sites": [["Be", "4c", 0, 0.25, 0.1321], ["Sn", "4c", 0, 0.25, 0.6268], ["As", "4b", 0.25, 0.443, 0], ["P", "4a", 0.2026, 0, 0.25]], "relaxed_in": "r²SCAN", "starting_structure": "a calculated one from the Open Quantum Materials Database"}, "ground_state": {"method": "r²SCAN", "program": "our DFT code", "energy_above_hull_meV_per_atom": 8, "magnetic_order": "none"}, "notes_on_the_results": {"notes": ["Aligned by the mean electrostatic potential, HSE06's valence-band top lies 0.23 eV below r²SCAN's, and its conduction-band bottom 0.15 eV above r²SCAN's, whose gap is 0.99 eV with the supercell's settings. These values leave out spin–orbit coupling, which narrows the ground state's gap by 0.04 eV. Unless it is said below, a deep level stays put while those edges move, so its depth changes by that edge's shift.", "At a charge of 0, with two unpaired electrons and 79% of the atoms' spin on one Cr, it has 2 P at 2.35 Å and 2 As at 2.42 Å, where Sn had 2 P at 2.54 Å and 2 As at 2.59 Å. At a charge of −1, with three unpaired electrons and 86% of the atoms' spin on one Cr, it has 2 P at 2.38 Å and 2 As at 2.47 Å, where Sn had 2 P at 2.54 Å and 2 As at 2.59 Å.", "These energies put the crystal 8 meV per atom above its competing phases of other formulas, which is within the functional's error, so it is taken as level with them, which narrows the chemical potentials' range or fixes them.", "At a charge of 0 the defect can capture an electron from the conduction-band bottom, which frees 0.70 eV. The atoms then move, by 2.0 amu^½ Å in mass-weighted distance, and give 0.22 eV to phonons, so the emission peaks at 0.49 eV. Of that relaxation, 0.03 eV is the correction for the cell's size, mostly for the ions' polarisation beyond it. The motion and its forces are only those within the cell. By the forces that set off that motion, the phonons' mean energy is 36 meV, and so the Huang–Rhys factor is 6.0. That makes the band 0.21 eV wide at half its height in the cold, and 0.27 eV at 300 K. The two states' parabolas cross 0.28 eV up, which is the classical barrier to capture without light. Any error in HSE06's gap passes into these energies. Stiff modes rule the phonons' mean energy, so the Huang–Rhys factor is a lower bound. This isn't the light of a transition within Cr's own d or f shells, which wasn't calculated. In our tests in GaN, this method's emission peaks were 0.15 to 0.9 eV too low.", "Where Cr has a partly filled d or f shell, its levels are less sure, since r²SCAN misplaces such a shell. At a charge of +2 a state with two unpaired electrons lay lowest in PBEsol, but had some of its charge in a band. So the one that was kept, with no unpaired electrons, may be an excited state, and that charge more stable than it seems.", "With the Fermi level at the valence-band top, the formation energy is 2.83 eV at a charge of +2. By these runs that charge is never stable, and in a larger cell the defect may not keep it.", "The size correction reaches 1.7 eV, so the energy at a charge of −3 is less sure. Only the nearest neighbours are listed, so longer bonds may be left out.", "The remaining notes are on the crystal's structure and ground state.", "At its size, the gap in r²SCAN is typically 20 to 40% too narrow, by our tests, and can be under half the real one."]}, "run_times": {"this_property": ["Our DFT code, r²SCAN single point (8 atoms, 48 k-points): 8 s on 4 vCPUs (AMD EPYC).", "Our DFT code, HSE06 single point with band energies (8 atoms, 5×5×5 k-mesh, bands at 4 k-points): 99 s on 16 vCPUs (AMD EPYC).", "Our DFT code, r²SCAN single point with band energies (8 atoms, 128 k-points, bands at 4 k-points): 10 s on 4 vCPUs (AMD EPYC).", "Our DFT code, r²SCAN DFPT Γ-point phonons, permittivity and Born charges with their ground state (8 atoms, 128 k-points, 432-point k-mesh for the density and further k-points of its own for the field's response): 3.2 min on 16 vCPUs (AMD EPYC).", "pydefect, finite-size charge corrections, 42 runs: 2 to 3 s each on 4 vCPUs, summing to 87 s.", "Its runs, timed or not, include those on the perfect crystal, and any on an element, but not those behind its hull of competing phases."]}}